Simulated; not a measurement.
{"formula": "WMo5", "space_group": "C2/m", "property": "optical response and colour of a metal", "method": {"name": "r²SCAN", "program": "dft", "known_error": "In our tests on 21 metals, its reflectance near 633 nm missed the measured one by 4 percentage points in the median, but by 19 to 28 in copper, TiN and AuAl₂, and in an earlier test by 38 in VN."}, "notes": ["The spectrum is that of independent particles, without local fields or spin–orbit coupling. The free electrons' damping isn't calculated, but taken as 0.1 eV. The transitions between bands are smeared by 0.1 eV, and their lifetimes, which would smooth peaks and dips, are left out.", "A reflectance is a flat surface's at normal incidence, and the colour is that of its mirror reflection in daylight. They and ε are means over polarisations. The film is free-standing and has that mean ε, and the sunlight is AM1.5G. The sphere is far smaller than the wavelength, and a value for a range is a mean over photon energy.", "The lowest plasmon is taken as the first energy at which ε₁ rises through zero with an ε₂ under 2, or under 5 if that zero is sharp. The strongest peak of energy loss can lie far higher. Over 8 eV ε₁ often grazes zero, so the plasmon can be many eV wide, and another zero could have counted. Its energy hasn't been tested against measurement."], "structure": {"cell": {"a": 9.973, "b": 3.153, "c": 6.307, "beta": 108.43}, "sites": [["W", "2a", 0, 0, 0], ["Mo", "2c", 0, 0, 0.5], ["Mo", "4i", 0.333, 0, 0.1667], ["Mo", "4i", 0.3336, 0, 0.6666]], "relaxed_in": "r²SCAN", "starting_structure": "a calculated one from the Alexandria database"}, "values": {"unscreened_plasma_energy_of_free_electrons_eV": 8.08, "polarisation_of_plasmon_and_onset": "none, as they are those of the mean ε", "lowest_plasmon_eV": 11.03, "interband_onset_eV": null, "reflectance_percent": {"450 nm": 60, "550 nm": 58, "633 nm": 59, "650 nm": 59}, "permittivity_at_633_nm": {"ε1": 3.5, "ε2": 31}, "interband_ε2": {"0.5 eV": 17, "0.75 eV": 20, "1 eV": 20, "1.25 eV": 18, "1.5 eV": 21, "2 eV": 30, "3 eV": 24, "5 eV": 24}, "colour_CIELAB": {"L*": 81, "a*": 1, "b*": -1, "C*": 2}, "sunlight_absorbed_by_an_opaque_piece_percent": 34, "daylight_through_a_10_nm_film_percent": 14, "width_of_hyperbolic_range_eV": 0.0, "absorption_of_a_small_sphere_in_water_um2_per_um3": {"400 to 700 nm": 8.9, "700 to 1350 nm": 4.8}, "mean_interband_ε2_from_800_to_2500_nm": 19}, "ground_state": {"method": "r²SCAN", "program": "dft", "energy_above_hull_meV_per_atom": 6, "magnetic_order": "none"}, "notes_on_the_results": {"notes": ["The mean ε₁ first rises through zero at 1.50 eV, but with an ε₂ of 23 that is too damped to count as a plasmon. The lowest zero that is sharp, or has little loss, is the plasmon at 11.03 eV.", "Up to 8 eV, the mean ε₂ of the transitions between bands has local peaks of 31 at 2.6 eV and 29 at 4.7 eV. It is already over 1 at 0.3 eV, the lowest energy that is looked at, so no onset is given. A clear window, in which it stays under 1 just above the plasmon, is looked for only where the plasmon lies under 5 eV.", "Between 0.5 and 5 eV, a small sphere of it in water absorbs with its most prominent peak at 1.44 eV, where its cross-section for each volume is 7.1 μm² per μm³ and ε is −2.9 + 22i. By 5 eV that cross-section has risen further, to 19. The sphere's plasmon needs ε₁ near −3.5 and a small ε₂."]}, "run_times": {"this_property": ["r²SCAN single point with independent-particle optics (6 atoms, 768 k-points, 384-point k-mesh for the optics, 103 bands, k·p interpolation between the k-points): 2.6 min on 4 vCPUs (Intel Xeon)."]}}